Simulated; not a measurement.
{"formula": "LuCm3V4O16", "space_group": "C222", "property": "relaxed structure and formation energy", "method": {"name": "r²SCAN", "program": "dft", "known_error": "On compounds of Pa to Cm in our tests, with or without rVV10, it missed over 50 measured formation enthalpies by 0.07 to 0.08 eV per atom and 147 volumes by 2.2% on average."}, "notes": ["DFT took every step of the relaxation. No distortion of lower symmetry was looked for, except any that an order of spins or orbitals brings, so the crystal may be unstable against one.", "The values with spin–orbit coupling rest on a further run, with no atom moved and the spins started along c. All the others leave it out. With Pa to Cm we haven't tested the coupling's effect on the formation energy against measurement, and it can differ much between functionals and between programs.", "The hull is built from a list of measured and predicted phases of these elements, in the same method. Most of those were relaxed by a learned potential and then loosely by DFT, which in a few left the potential's cell as it was.", "In our tests the cohesive energies of 22 transition metals missed by 0.4 eV per atom on average, and a compound carries its elements' errors in proportion.", "In our tests the cohesive energies of Th to Cm missed by up to 1 eV per atom.", "The density takes Cm's mass number as 247.", "A label such as Cm1 counts that element's sites, in the structure's order.", "Our list of phases has no other structure of this formula, so none was compared.", "Nearly all the compounds of Cm from which the hull is built are copies of like elements' compounds, so a missing competing phase is likelier than usual.", "Curium has no stable isotope, so this crystal is radioactive.", "The gap in r²SCAN is typically 20 to 30% too narrow, by our tests.", "With spin–orbit coupling a gap in r²SCAN is usually too narrow, so it needn't be nearer the real one than the gap without.", "r²SCAN can choose the wrong magnetic order, or give one to a crystal that really has none."], "caution": "Some of these results are doubtful; see the notes after them.", "structure": {"cell": {"a": 6.365, "b": 10.205, "c": 10.245}, "sites": [["Lu", "2a", 0, 0, 0], ["Cm", "2c", 0.5, 0, 0.5], ["Cm", "4k", 0.25, 0.25, 0.246], ["V", "2b", 0, 0.5, 0], ["V", "2d", 0, 0, 0.5], ["V", "4k", 0.25, 0.25, 0.7587], ["O", "8l", 0.0816, 0.1557, 0.8495], ["O", "8l", 0.0816, 0.3407, 0.6654], ["O", "8l", 0.1705, 0.0916, 0.4092], ["O", "8l", 0.1755, 0.4107, 0.0895]], "relaxed_in": "r²SCAN", "before_relaxation": {"source": "a guess, made by putting other elements into another crystal's structure, with its cell estimated from like compounds, by learned potentials and a fit to DFT's volumes", "space_group": "C222", "cell": {"a": 6.347, "b": 10.182, "c": 10.186}, "sites": [["Lu", "2a", 0, 0, 0], ["Cm", "2c", 0.5, 0, 0.5], ["Cm", "4k", 0.25, 0.25, 0.2468], ["V", "2b", 0, 0.5, 0], ["V", "2d", 0, 0, 0.5], ["V", "4k", 0.25, 0.25, 0.7578], ["O", "8l", 0.0781, 0.1555, 0.8496], ["O", "8l", 0.0779, 0.3416, 0.6641], ["O", "8l", 0.1741, 0.0924, 0.4085], ["O", "8l", 0.1777, 0.4098, 0.0908]]}}, "values": {"formation_energy_eV_per_atom": -3.185, "energy_above_hull_meV_per_atom": 6, "cohesive_energy_eV_per_atom": 6.51, "band_gap_eV": 2.55, "density_g_per_cm3": 6.87, "volume_Å3_per_atom": 13.86, "magnetic_order": "ferrimagnetic", "kind_of_order_is_decided_in_this_method": false, "net_moment_μB_per_formula_unit": 7.0, "formation_energy_with_spin_orbit_eV_per_atom": -3.175, "band_gap_with_spin_orbit_eV": 1.88, "dimensions_of_bonding": 3, "is_polar": false, "nearest_neighbours_Å": {"V–O": 1.71, "Lu–O": 2.27, "Cm–O": 2.34}, "neighbours": {"Lu": "8 O (4 at 2.27 and 4 at 2.44 Å) [distorted LuO₈ triangular dodecahedron]", "Cm1 and Cm2": "8 O at 2.34 to 2.52 Å", "V1, V2 and V3": "4 O at 1.71 to 1.72 Å [VO₄ tetrahedron, angles 98 to 116°]", "O1 and O4": "1 V at 1.71 to 1.72 Å, 1 Lu at 2.27 to 2.44 Å and 1 Cm at 2.34 to 2.52 Å", "O2 and O3": "1 V at 1.71 Å and 2 Cm at 2.38 to 2.48 Å"}, "shortest_distances_of_other_pairs_Å": {"Lu–V": 3.18, "Cm–V": 3.18, "V–V": 3.89, "Lu–Cm": 3.92, "Cm–Cm": 3.98}, "lowest_mixture_of_other_formulas": [{"formula": "CmVO4", "space_group": "I4_1/amd", "share_of_atoms": 0.75, "formation_energy_eV_per_atom": -3.172, "structure_is_by_analogy": true}, {"formula": "LuVO4", "space_group": "I4_1/amd", "share_of_atoms": 0.25, "formation_energy_eV_per_atom": -3.248, "structure_is_from": "the Materials Project"}], "energy_above_that_mixture_meV_per_atom": 6}, "notes_on_the_results": {"notes": ["Through its 8 O, Lu shares edges with 4 Cm and 2 V, and corners with 4 V. Through its 8 O, Cm1 shares edges with 4 Cm and 2 V, and corners with 4 V. Through its 8 O, Cm2 shares edges with 2 Lu, 2 Cm and 2 V, and corners with 4 V. Through its 4 O, V1 shares edges with 2 Lu, and corners with 4 Cm. Through its 4 O, V2 shares edges with 2 Cm, and corners with 4 Cm. Through its 4 O, V3 shares edges with 2 Cm, and corners with 2 Lu and 2 Cm.", "The formation energy is relative to hcp Lu (ferromagnetic in r²SCAN, unlike the real metal; the moments lower that metal by about 25 meV per Lu atom), antiferromagnetic distorted double hcp Cm, bcc V and O₂ molecules.", "The relaxed crystal is itself among the listed phases, one built by analogy with a form of Gd₃YV₄O₁₆.", "The magnetic order is undecided, since the lowest states are too close to rank with confidence.", "Whether the band gap is direct is left open, since the calculated cell is nearly 2 copies of a smaller one, whose bands it folds together."]}, "run_times": {"relaxation_and_ground_state": ["r²SCAN single point, 7 runs (24 atoms, spin-polarised): from 61 s (18 k-points, light settings) to 1.9 min (32 k-points) on 4 vCPUs (Intel Xeon), summing to 8.9 min.", "r²SCAN single point, 12 runs (spin-polarised): from 18 s (48 atoms, 9 k-points, light settings) to 2.8 min (48 atoms, 60 k-points) on 16 vCPUs, summing to 13 min.", "r²SCAN relaxation (24 atoms, 32 k-points, spin-polarised, 5 steps): 44 s on 16 vCPUs (AMD EPYC).", "r²SCAN single point with band energies, 3 runs (24 atoms, spin-polarised): from 47 s (18 k-points, bands at 11 k-points) to 2.0 min (120 k-points, bands at 8 k-points) on 16 vCPUs, summing to 3.8 min.", "r²SCAN+SOC single point with band energies, 2 runs (24 atoms, 18 k-points): 3.2 min (bands at 11 k-points) and 14 min (with a search for the band edges over many further k-points) on 16 vCPUs (Intel Xeon).", "Together these used 9.9 vCPU-hours."]}}